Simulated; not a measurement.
{"formula": "ZnInRhO4", "space_group": "Imma", "property": "spin–orbit splittings at the band edges", "method": {"name": "r²SCAN with spin–orbit coupling", "program": "dft", "known_error": "In our tests on 11 semiconductors with no atom heavier than tellurium, r²SCAN's split-off energies were typically 5% under the measured ones (in Carrier and Wei, arXiv:cond-mat/0403409), while its gaps are usually too narrow, and its spin splittings have had only one test against measurement (Sakano et al., arXiv:1205.3005)."}, "notes": ["The bands, and so the gap, were made self-consistent with spin–orbit coupling, with no atom moved.", "The crystal has an inversion, which with time reversal keeps every level twofold, so no band's spins are split.", "Coordinates of k are in the reciprocal axes of the conventional cell.", "The remaining notes are on the crystal's structure and ground state.", "The gap of an oxide of Zn, Cd, In or tetravalent Sn in r²SCAN is often half the real one."], "values": {"r²SCAN_gap_without_the_coupling_eV": 1.11, "r²SCAN_gap_with_the_coupling_eV": 1.12, "valence_top_at": "zone-boundary point k = (0, 0, 1)", "conduction_bottom_at": "zone-boundary point k = (0, 0, 1)", "valence_spin_splitting_meV": 0, "valence_spin_splitting_coefficient_α_eV_Å": 0, "conduction_spin_splitting_meV": 0, "conduction_spin_splitting_coefficient_α_eV_Å": 0}, "structure": {"cell": {"a": 6.138, "b": 6.215, "c": 8.686}, "sites": [["Zn", "4e", 0, 0.25, 0.6192], ["In", "4a", 0, 0, 0], ["Rh", "4c", 0.25, 0.25, 0.25], ["O", "8h", 0, 0.0243, 0.2501], ["O", "8i", 0.2402, 0.25, 0.0122]], "relaxed_in": "r²SCAN", "starting_structure": "a calculated one from the Alexandria database"}, "ground_state": {"method": "r²SCAN", "program": "dft", "energy_above_hull_meV_per_atom": 30, "magnetic_order": "none"}, "notes_on_the_results": {"notes": ["Without the coupling, neither edge is a threefold level that lies clear of the other bands, so no split-off energy is given."]}, "run_times": {"this_property": ["r²SCAN+SOC single point with band energies (14 atoms, 4×4×4 k-mesh, with a search for the band edges over many further k-points): 13 s on 16 vCPUs (AMD EPYC)."]}}